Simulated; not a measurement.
{"formula": "BaTe4O9", "space_group": "C2/c", "property": "point defect", "of": {"defect": "interstitial O"}, "method": {"name": "r²SCAN supercell at one k-point, searched from several starting structures in PBEsol, corrected for its size, and set against HSE06's band edges", "program": "VASP 6.6.1, with our DFT code for the band edges and the permittivity, and pydefect 0.10.1 for the correction"}, "notes": ["Charges from 0 to −2 were calculated, in a supercell of 112 atoms whose images lie 9.1 Å apart. There, at one mean-value k-point, away from Γ, VASP relaxed nine defect structures with PBEsol, and then, with r²SCAN, the best at each charge that the defect held. A relaxation stops, often at its first step in the second functional, once it is predicted to gain under 4 meV more in the first or 8 meV in the second, and that gain is counted. One that runs out of steps may have up to 50 meV left. The size correction (after Kumagai and Oba) uses a static permittivity of 10 to 32 by axis.", "Only its likeliest places were calculated, so a lower one may have been missed. Only the nearest neighbours are listed, so longer bonds may be left out. HSE06 often makes so wide a gap too narrow, by a few tenths of an eV or, in the widest, by over 2 eV, so levels may lie further from one edge or both than is given, and one just inside the true gap may be missed. The edges' error also passes into the formation energies of charged states, and of those with a shallow or localised carrier.", "The remaining notes are on the crystal's structure and ground state.", "The gap in r²SCAN is typically 20 to 30% too narrow, by our tests."], "structure": {"cell": {"a": 19.693, "b": 4.55, "c": 23.294, "beta": 113.13}, "sites": [["Ba", "8f", 0.2089, 0.2174, 0.1596], ["Te", "8f", 0.0398, 0.323, 0.6528], ["Te", "8f", 0.0831, 0.348, 0.5086], ["Te", "8f", 0.1129, 0.1727, 0.2813], ["Te", "8f", 0.197, 0.0159, 0.4498], ["O", "8f", 0.0064, 0.4975, 0.0566], ["O", "8f", 0.0602, 0.2833, 0.1822], ["O", "8f", 0.0906, 0.2145, 0.746], ["O", "8f", 0.1128, 0.2611, 0.4349], ["O", "8f", 0.1261, 0.2633, 0.6412], ["O", "8f", 0.1361, 0.311, 0.0321], ["O", "8f", 0.1672, 0.0651, 0.8607], ["O", "8f", 0.203, 0.2355, 0.2763], ["O", "8f", 0.2383, 0.1782, 0.551]], "relaxed_in": "r²SCAN", "starting_structure": "a measured one from the Crystallography Open Database"}, "values": {"host_band_gap_eV": 4.3, "stable_charges": [0, -2], "further_charges_may_be_stable": true, "transition_levels": [{"charges": "0/-2", "above_valence_band_eV": 2.11, "below_conduction_band_eV": 2.19}], "formation_energy_with_fermi_level_at_valence_band_top_eV": {"0": 1.2, "-2": 5.43}, "formation_energy_with_fermi_level_in_mid_gap_eV": 1.13, "growth_for_these_energies": {"favours_the_defect": "most", "chemical_potentials_from_elements_at_0_K_eV": {"O": -1.1}, "in_equilibrium_with": ["O₂ gas at 1000 K and 1 bar"]}, "opposite_growth": {"chemical_potentials_from_elements_at_0_K_eV": {"O": -1.59}, "in_equilibrium_with": ["elemental Te", "solid BaTe₃O₇ from the Materials Project"], "adds_to_formation_energy_eV": 0.49}}, "ground_state": {"method": "r²SCAN", "program": "our DFT code", "energy_above_hull_meV_per_atom": 0, "magnetic_order": "none"}, "notes_on_the_results": {"notes": ["Aligned by the mean electrostatic potential, HSE06's valence-band top lies 0.51 eV below r²SCAN's, and its conduction-band bottom 0.27 eV above r²SCAN's, whose gap is 3.52 eV with the supercell's settings. These values leave out spin–orbit coupling, which narrows the ground state's gap by 0.07 eV. Unless it is said below, a deep level stays put while those edges move, so its depth changes by that edge's shift.", "The level (0/−2) takes more than one electron at once (negative U), and there the charge −1 lies 0.17 eV higher with its hole self-trapped (and its self-interaction taken out).", "At a charge of −2, it has 2 Te at 2.03 to 2.27 Å and 1 O at 2.45 Å, and one O atom has moved 1.1 Å away from it. At a charge of 0, it has 1 Te at 1.81 Å.", "From its element at 0 K, whatever else that would form, it costs 1.10 eV less.", "The following capture's numbers are only for information, and aren't settled, since one of its two states is never stable. At a charge of −1 the defect can capture an electron from the conduction-band bottom, which frees 2.36 eV. The atoms then move, by 13.7 amu^½ Å in mass-weighted distance, and give 1.41 eV to phonons, so the emission peaks at 0.95 eV. Of that relaxation, 0.27 eV is the correction for the cell's size, mostly for the ions' polarisation beyond it. The motion and its forces are only those within the cell. By the forces that set off that motion, the phonons' mean energy is 50 meV, and so the Huang–Rhys factor is 28. That makes the band 0.63 eV wide at half its height in the cold, and 0.72 eV at 300 K. The two states' parabolas cross 0.16 eV up, which is the classical barrier to capture without light. Any error in HSE06's gap passes into these energies. This capture is at the level (−1/−2), 1.94 eV above the valence-band top and 2.36 eV below the conduction-band bottom. That isn't among the levels above, since the state at a charge of −1 misses being stable by 0.17 eV where it comes nearest. In that state the hole traps itself. 29% of its orbital is on one O, with 27% on one Te and 24% on another O nearby. The first O's 2 bonds to Te, of 2.03 to 2.27 Å, change by between −0.35 and +1.20 Å. The angle between those two bonds closes from 95° to 78°. A bond forms between one O and one Te, which close from 2.77 to 2.30 Å. A bond breaks between one O and one Te, which part from 2.03 to 3.23 Å.", "No run was made at a positive charge, since the search stops where PBEsol shows no level of the defect's own for more holes, so such a state isn't ruled out.", "With the Fermi level at the valence-band top, the formation energy is 3.48 eV at a charge of −1. By these runs that charge is never stable.", "O₂ is taken as no richer than at 1000 K and 1 bar, and all else is at 0 K. With the Fermi level less than 1.59 eV below the conduction-band bottom its energy is below zero, so it would form until it had pushed the Fermi level back."], "on_the_method": {"known_error": "This sort of defect wasn't checked systematically, but donors' levels deeper than 0.1 eV were 0.4 eV from measured ones on average, and anion vacancies' 0.6 eV; formation energies were 0.5 eV off for Schottky and Frenkel pairs, nearly all in halides, and a like calculation of neutral oxygen vacancies was 0.8 eV off."}}, "run_times": {"this_property": ["Our DFT code, HSE06 single point with band energies (56 atoms, 12 k-points, bands at 3 k-points): 13 min on 32 vCPUs (AMD EPYC).", "Our DFT code, r²SCAN single point with band energies (56 atoms, 40 k-points, bands at 4 k-points): 27 s on 16 vCPUs (AMD EPYC).", "Our DFT code, r²SCAN DFPT Γ-point phonons, permittivity and Born charges with their ground state (56 atoms, 12 k-points, further k-points of its own for the field's response): 5.2 min on 16 vCPUs (AMD EPYC).", "pydefect, finite-size charge corrections, 13 runs: 2 to 12 s each on 4 vCPUs (Intel Xeon), summing to 59 s.", "Its runs, timed or not, include those on the perfect crystal, and any on an element, but not those behind its hull of competing phases."]}}